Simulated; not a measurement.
{"formula": "Lu2CdS4", "space_group": "Fd-3m", "property": "surface energy and band edges", "of": {"face": "(1 1 0)", "terminations": ["half a plane of S, with Lu at 0.13 Å beneath it as cut", "half a plane of S, with LuCdS2 at 1.83 Å beneath it as cut"]}, "method": {"name": "r²SCAN on a slab", "program": "dft"}, "notes": ["The cut leaves half of one plane on each side, and a face that ends in a whole plane can have very different values.", "The cut breaks 8.1 Lu–S (2.68 Å) and 3.5 Cd–S (2.55 Å) bonds per nm², for the two new faces together.", "The slab's two sides differ, so its energy and stress are their means, and any pair of numbers is in the order of the terminations.", "The slab is bare and stoichiometric. A learned potential (PET-OMat) chose its cut.", "The remaining notes are on the crystal's structure and ground state.", "The gap in r²SCAN is typically 20 to 30% too narrow, by our tests."], "caution": "Some of these results are doubtful; see the notes after them.", "structure": {"origin_choice": 2, "cell": {"a": 11.061}, "sites": [["Lu", "16c", 0, 0, 0], ["Cd", "8b", 0.375, 0.375, 0.375], ["S", "32e", 0.2418, 0.2418, 0.2418]], "relaxed_in": "r²SCAN", "starting_structure": "a measured one from the Crystallography Open Database", "slab": {"atoms": 70, "thickness_A": 19.6, "surface_cell": {"a": 7.82, "b": 11.06, "gamma": 90.0}}}, "values": {"mean_surface_energy_J_per_m2": null, "ionisation_energy_eV": null, "electron_affinity_eV": null}, "ground_state": {"method": "r²SCAN", "program": "dft", "energy_above_hull_meV_per_atom": 0, "magnetic_order": "none"}, "notes_on_the_results": {"notes": ["As cut, the slab has an electric field inside, from a polar cut or from charge that passes between its sides, and it wasn't relaxed. Another termination of this face needn't have one. Such a field tilts a slab's levels, and makes its energy depend on its thickness. So its figures are unreliable, and none is given as a value.", "The remaining notes are on the crystal's structure and ground state.", "Learned potentials relaxed some other structures of this formula and put them higher, and DFT didn't calculate them, so one may still be lower."], "on_the_method": {"known_error": "None applies, since it gives no value."}}, "run_times": {"this_property": ["The learned potential PET-OMat, first guess at the structure, which DFT may not use (14 atoms): 11 s on 4 vCPUs (AMD EPYC).", "The learned potential PET-OMat, screening and relaxations of candidate slabs, 3 runs (at most 128 atoms): from 76 s (1 face) to 6.9 min (8 faces) on 16 vCPUs, summing to 9.8 min.", "r²SCAN single point, 13 runs: from 40 s (84 atoms, 2 k-points, cell with vacuum) to 7.0 min (84 atoms, 28 k-points, cell with vacuum) on 16 vCPUs (Intel Xeon), summing to 30 min.", "r²SCAN single point, 8 runs: from 20 s (28 atoms, 24 k-points) to 3.9 min (14 atoms, 595 k-points) on 4 vCPUs, summing to 12 min.", "r²SCAN relaxation in a fixed cell (56 atoms, 6 k-points, cell with vacuum, 6 steps): 3.5 min on 4 vCPUs (Intel Xeon Platinum 8488C).", "r²SCAN relaxation in a fixed cell, 5 runs (cell with vacuum): from 89 s (56 atoms, 6 k-points, 7 steps) to 12 min (84 atoms, 6 k-points, 15 steps) on 16 vCPUs (Intel Xeon), summing to 20 min.", "r²SCAN single point with band energies, 3 runs (cell with vacuum): from 3.2 min (84 atoms, 6 k-points, bands at 14 k-points) to 8.2 min (140 atoms, 4 k-points, bands at 12 k-points) on 16 vCPUs (Intel Xeon), summing to 17 min.", "r²SCAN single point with band energies (14 atoms, 3×3×3 k-mesh, bands at 1 k-point): 7 s on 4 vCPUs (Intel Xeon).", "HSE06 single point, 4 runs: from 13 s (14 atoms, 3×3×3 k-mesh) to 5.6 min (84 atoms, 2 k-points, cell with vacuum) on 16 vCPUs (Intel Xeon), summing to 12 min.", "Together these used 25 vCPU-hours.", "These runs were for 5 cuts of its faces together."]}}